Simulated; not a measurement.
{"formula": "La4SbP2Se", "space_group": "P2/m", "property": "relaxed structure and formation energy", "method": {"name": "r²SCAN+rVV10", "program": "dft"}, "notes": ["A learned potential took the relaxation's first steps, and DFT finished it. No distortion of lower symmetry was looked for, except any that an order of spins or orbitals brings, so the crystal may be unstable against one.", "The values with spin–orbit coupling rest on a further run, with no atom moved. All the others leave it out.", "The hull is built from a list of measured and predicted phases of these elements, in the same method. Most of those were relaxed by a learned potential and then loosely by DFT, which in a few left the potential's cell as it was.", "The states at the Fermi level are averaged over about 0.1 eV.", "A label such as La1 counts that element's sites, in the structure's order.", "The formation energy is relative to double hcp La, rhombohedral Sb, black P (measured enthalpies usually start from red P or else from white P, which lies higher) and trigonal Se.", "Our list of phases has no other structure of this formula, so none was compared."], "values": {"formation_energy_eV_per_atom": -1.889, "energy_above_hull_meV_per_atom": 21, "cohesive_energy_eV_per_atom": 5.58, "band_gap_eV": 0.0, "states_at_fermi_level_per_eV_per_atom": 0.28, "unenhanced_sommerfeld_coefficient_mJ_per_K2_per_mol_of_atoms": 0.67, "density_g_per_cm3": 5.76, "volume_Å3_per_atom": 29.47, "magnetic_order": "none", "formation_energy_with_spin_orbit_eV_per_atom": -1.891, "band_gap_with_spin_orbit_eV": 0.0, "states_at_fermi_level_with_spin_orbit_per_eV_per_atom": 0.28, "dimensions_of_bonding": 3, "is_polar": false, "nearest_neighbours_Å": {"La–P": 3.0, "La–Se": 3.15, "La–Sb": 3.18}, "neighbours": {"La1": "3 P (1 at 3.00 and 2 at 3.03 Å), 2 Se at 3.16 Å and 1 Sb at 3.18 Å", "La2": "3 P (2 at 3.00 and 1 at 3.04 Å), 1 Se at 3.15 Å and 2 Sb at 3.18 Å [LaP₃Se, with angles of 91, 92, 93 and 175°]", "Sb": "6 La at 3.18 Å [octahedron, angles 87 to 93°]", "P1": "6 La (4 at 3.03 and 2 at 3.04 Å)", "P2": "6 La at 3.00 Å", "Se": "6 La (2 at 3.15 and 4 at 3.16 Å)"}, "lowest_mixture_of_other_formulas": [{"formula": "La3P2Se", "space_group": "P-3m1", "share_of_atoms": 0.75, "formation_energy_eV_per_atom": -2.04, "structure_is_from": "OQMD"}, {"formula": "LaSb", "space_group": "Fm-3m", "share_of_atoms": 0.25, "formation_energy_eV_per_atom": -1.52, "structure_is_from": "the Materials Project"}], "energy_above_that_mixture_meV_per_atom": 21}, "structure": {"cell": {"a": 7.533, "b": 4.355, "c": 7.615, "beta": 109.3}, "sites": [["La", "2m", 0.247, 0, 0.7325], ["La", "2n", 0.2595, 0.5, 0.2683], ["Sb", "1a", 0, 0, 0], ["P", "1f", 0, 0.5, 0.5], ["P", "1g", 0.5, 0, 0.5], ["Se", "1e", 0.5, 0.5, 0]], "relaxed_in": "r²SCAN+rVV10", "before_relaxation": {"source": "a calculated one from the Alexandria database", "space_group": "P2/m", "cell": {"a": 7.542, "b": 4.359, "c": 7.63, "beta": 109.22}, "sites": [["La", "2m", 0.2467, 0, 0.7317], ["La", "2n", 0.2601, 0.5, 0.2691], ["Sb", "1a", 0, 0, 0], ["P", "1f", 0, 0.5, 0.5], ["P", "1g", 0.5, 0, 0.5], ["Se", "1e", 0.5, 0.5, 0]]}}, "notes_on_the_results": {"notes": ["Through its 3 P and 2 Se, La1 shares edges with 8 La, and corners with 9 La (La–P/Se–La 93 to 180°). Through its 3 P and 1 Se, La2 shares edges with 5 La, and corners with 10 La (La–P/Se–La 93 to 180°). That count leaves out Sb.", "No lower state came from starting with parallel spins."], "on_the_method": {"known_error": "On compounds with a large volume per atom in our tests, it missed measured formation enthalpies by 0.06 eV per atom and volumes by 1.7% on average. Its competing phases and elements may have used any of our builds. Put on one zero, their energies agreed within 0.13 meV per atom in nine of ten, but about one magnetic run in fifty ended in another state."}}, "run_times": {"relaxation_and_ground_state": ["The learned potential PET-MAD, first guess at the structure, which DFT may not use (8 atoms): 20 s on 4 vCPUs (AMD EPYC).", "r²SCAN+rVV10 single point, 2 runs (8 atoms): 12 s (48 k-points, spin-polarised) and 15 s (128 k-points, light settings) on 4 vCPUs (AMD EPYC).", "r²SCAN+rVV10 single point, 3 runs (8 atoms): from 8 s (128 k-points, spin-polarised, light settings) to 33 s (384 k-points) on 16 vCPUs (AMD EPYC), summing to 50 s.", "r²SCAN+rVV10 relaxation (8 atoms, 168 k-points, 4 steps): 13 s on 16 vCPUs (AMD EPYC).", "r²SCAN+rVV10 single point with band energies (8 atoms, 200 k-points, bands at 274 k-points): 11 s on 16 vCPUs (AMD EPYC).", "r²SCAN+rVV10 single point with density of states (8 atoms, 80 k-points, 640-point k-mesh for the density of states): 9 s on 16 vCPUs (AMD EPYC).", "r²SCAN+rVV10+SOC single point with density of states (8 atoms, 80 k-points, 640-point k-mesh for the density of states): 2.1 min on 16 vCPUs (AMD EPYC).", "Together these used 59 vCPU-minutes."]}}